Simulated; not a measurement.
{"formula": "MnGeTe4", "space_group": "P2/m", "property": "magnetocrystalline anisotropy and orbital moments", "method": {"name": "r²SCAN with spin–orbit coupling, in the projected form, by second variation, summed by tetrahedra", "program": "dft", "known_error": "On 20 ferromagnetic metals in our tests, given their measured structures and orders, it had the measured easy direction for 16 and the anisotropy constant within a factor of two for 10, but another order can reverse its sign. r²SCAN has no unique form for spins that can tilt. On 60 random magnets with small cells, in the DFT code but with smearing, older PAW data and coarser k-meshes, the spin–orbit part in its multicollinear form, which we trust less, differed from the projected form's by a median of 21%, and had the other sign for 6. In the projected form, second variation came within 10% of self-consistent runs for 56 of the 58 of those that had both."}, "notes": ["The anisotropy field is 2K/M, the magnetic hardness is √(K/μ₀M²), and the bound on the energy product is for a coercivity as large as that field.", "The anisotropy is for 0 K, and includes the dipolar energy. We haven't tested the orbital moments against measurements.", "An element's sites are numbered as they come in the structure.", "The remaining notes are on the crystal's structure and ground state.", "r²SCAN+rVV10 can give a metal moments that are too large, or that the real one lacks, and can choose the wrong order."], "values": {"anisotropy_constant_MJ_per_m3": 0.93, "anisotropy_energy_meV_per_magnetic_atom": 0.95, "easy_axis": "[1 0 0.17]", "hard_axis": "[0.19 0 1]", "direction_is_clear_of_the_k_point_error": true, "anisotropy_field_T": 11, "magnetic_hardness_parameter": 5.29, "bound_on_the_energy_product_kJ_per_m3": 8, "spin_magnetisation_T": 0.2, "orbital_moments_μB": {"spins along [1 0 0.17]": {"Mn": 0.063, "Te1": 0.009, "Te2": 0.027}, "spins along b": {"Mn": 0.069, "Te1": 0.015, "Te2": 0.031}}}, "structure": {"cell": {"a": 6.693, "b": 3.784, "c": 6.915, "beta": 110.08}, "sites": [["Mn", "1a", 0, 0, 0], ["Ge", "1f", 0, 0.5, 0.5], ["Te", "2m", 0.2554, 0, 0.7732], ["Te", "2n", 0.25, 0.5, 0.2438]], "relaxed_in": "r²SCAN+rVV10", "starting_structure": "a calculated one from the Alexandria database"}, "ground_state": {"method": "r²SCAN+rVV10", "program": "dft", "energy_above_hull_meV_per_atom": 66, "magnetic_order": "ferromagnetic"}, "notes_on_the_results": {"notes": ["Spin–orbit coupling is added to the collinear state by second variation. In r²SCAN the spin moments within atomic spheres are Mn 3.45, Te1 −0.07, Te2 −0.15 μB.", "The easiest direction is [1 0 0.17]. Spins along b cost 0.95 meV per magnetic atom more, and along [0.19 0 1], the hardest, 1.58. The barrier between the first two is K = 0.93 MJ/m³, to within about 0.08 from the k-points and how they are summed.", "In meV per magnetic atom, the energy along b less that along [1 0 0.17] is made of +1.08 from spin–orbit coupling in second variation with smearing, −0.10 from removing the smearing and −0.03 from the dipolar fields between the atoms (without a sample's shape). Half the change in each element's spin–orbit energy is Mn +0.28, Ge +0.02, Te +0.30. That splits what two elements cause together equally between them, and would add up to the first part if second order were exact. Here the shares add up to +0.60, which is far from it, so they are at best a rough guide to which element causes the anisotropy.", "Orbital moments are means over a site's atoms, projected on orthogonalised (Löwdin) atomic orbitals, in second variation, and positive where parallel to the atom's spin.", "The dipolar part is summed over the spin density of the run without spin–orbit coupling. It leaves out each atom's field on itself, taking an atom to be all the points that lie nearest to it.", "In its projected form, r²SCAN sees the spin density only along the direction that is being tested, so a tilt of the spins away from that direction has no exchange field.", "The finest k-mesh has 6,804 points. The directions' energies are summed on it by tetrahedra, which have no smearing but converge more slowly with the k-mesh. The density, the spin and orbital moments and the elements' shares have a Gaussian smearing of 0.1 eV. The PAW data and the cutoff, of 528 eV, are the defaults of the DFT code."]}, "run_times": {"this_property": ["r²SCAN single point (6 atoms, 252 k-points, spin-polarised): 29 s on 4 vCPUs (Intel Xeon).", "NumPy and SciPy, dipolar sum over the spin density: 4 s on 4 vCPUs (Intel Xeon).", "r²SCAN single point with force-theorem magnetic anisotropy, continued from the converged state, 2 runs (6 atoms, 252 k-points, spin-polarised): 3.7 min (2,016-point k-mesh for the non-self-consistent bands) and 8.9 min (6,804-point k-mesh for the non-self-consistent bands) on 4 vCPUs (Intel Xeon).", "Together these used 53 vCPU-minutes."]}}